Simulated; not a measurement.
{"formula": "Na4SnS4", "space_group": "P-42_1c", "property": "lattice thermal conductivity", "of": {"temperature_K": 300}, "method": {"name": "the phonons' Boltzmann equation with three-phonon, four-phonon and isotope scattering, and wave-like tunnelling between branches, on forces from r²SCAN", "program": "The DFT code, phono3py 4.13 and FourPhonon 1.3, with our own scripts for the force constants", "known_error": "In our test of r²SCAN near 300 K on 7 crystals with such strongly damped phonons, it was typically a factor of 1.4 from the measured value, and mostly too low."}, "notes": ["The crystal is taken as perfectly ordered, and any mixing of its elements on one kind of site, as in a solid solution, would usually lower the conductivity, and greatly if their masses differ widely.", "The conductivity is a mean over directions, for the perfect lattice as it is at 0 K, whether or not that survives to this temperature.", "The force constants were fitted to the forces in 78 randomly displaced supercells, with Born charges found by perturbation theory with r²SCAN.", "The strongest bonds set the cubic forces' share, which says little of a loosely held atom.", "The carriers' medians are weighted by the heat that each mode carries, and that of the free path needn't be the product of the other two. These medians follow whichever modes still carry the heat, so more scattering can raise them.", "Branches are counted from the lowest at each wavevector.", "The phonons' mesh has 441 wavevectors, and a listed mode's share of the heat is that of all its equivalent wavevectors together. The modes nearest Γ also stand for the longer waves that the mesh misses, so their shares, and those of the lowest frequencies, depend on the mesh.", "Tunnelling between branches is in the conductivity, and is left out of the shares of the heat and of the medians.", "Wavevectors q are in the reciprocal axes of the conventional cell.", "The values leave out spin–orbit coupling.", "The remaining notes are on the crystal's structure and ground state.", "The gap in r²SCAN is typically 20 to 30% too narrow, by our tests."], "caution": "Some of these results are doubtful; see the notes after them.", "values": {"conductivity_W_per_m_K": 1.1, "conductivity_by_axis_W_per_m_K": {"a": 1.0, "b": 1.0, "c": 1.2}, "isotopically_pure_conductivity_W_per_m_K": 1.1, "conductivity_in_100_nm_grains_W_per_m_K": 0.93, "conductivity_by_axis_within_one_100_nm_grain_W_per_m_K": {"a": 0.9, "b": 0.9, "c": 0.99}, "frequency_below_which_heat_is_carried_in_100_nm_grains_cm-1": {"50%": 40, "90%": 165}, "percent_of_heat_by_the_lowest_three_branches_in_100_nm_grains": 67, "lattice_thermal_diffusivity_mm2_per_s": 0.66, "isochoric_heat_capacity_MJ_per_m3_K": 1.63, "heat_carriers": {"median_free_path_nm": 11, "median_speed_km_per_s": 2.0, "median_lifetime_ps": 4.7, "percent_of_heat_capacity_that_carries_half_the_heat": 0.95}, "frequency_below_which_heat_is_carried_cm-1": {"50%": 34, "90%": 149}, "percent_of_heat_by_frequency_cm-1": {"0 to 20": 15, "20 to 40": 42, "40 to 60": 16, "60 to 80": 7, "80 to 100": 2, "100 to 120": 3, "120 to 140": 3, "140 to 160": 2, "160 to 180": 2, "180 to 200": 2, "over 200": 4}, "percent_of_heat_by_branch": {"1": 26, "2": 27, "3": 20, "4": 2, "5": 4, "6": 2, "7 to 54": 19}, "modes_that_carry_the_most_heat": [{"branch": 2, "at": "q = (1/7, 0, 0)", "equivalent_wavevectors": 4, "frequency_cm-1": 14, "speed_km_per_s": 2.3, "lifetime_ps": 49, "percent_of_heat": 5.7}, {"branch": 3, "at": "q = (0, 0, 1/9)", "equivalent_wavevectors": 2, "frequency_cm-1": 25, "speed_km_per_s": 4.7, "lifetime_ps": 27, "percent_of_heat": 5.2}, {"branch": 1, "at": "q = (1/7, 0, 1/9)", "equivalent_wavevectors": 8, "frequency_cm-1": 17, "speed_km_per_s": 2.0, "lifetime_ps": 24, "percent_of_heat": 3.5}, {"branch": 3, "at": "q = (1/7, 0, 1/9)", "equivalent_wavevectors": 8, "frequency_cm-1": 31, "speed_km_per_s": 3.6, "lifetime_ps": 7.5, "percent_of_heat": 3.4}, {"branch": 2, "at": "q = (1/7, 0, 1/9)", "equivalent_wavevectors": 8, "frequency_cm-1": 20, "speed_km_per_s": 2.5, "lifetime_ps": 13, "percent_of_heat": 2.7}, {"branch": 1, "at": "q = (1/7, 0, 0)", "equivalent_wavevectors": 4, "frequency_cm-1": 10, "speed_km_per_s": 1.9, "lifetime_ps": 35, "percent_of_heat": 2.6}, {"branch": 3, "at": "q = (1/7, 0, 0)", "equivalent_wavevectors": 4, "frequency_cm-1": 24, "speed_km_per_s": 3.7, "lifetime_ps": 8.0, "percent_of_heat": 2.4}, {"branch": 2, "at": "q = (1/7, 1/7, 1/9)", "equivalent_wavevectors": 8, "frequency_cm-1": 24, "speed_km_per_s": 2.5, "lifetime_ps": 12, "percent_of_heat": 2.4}], "heat_capacity_weighted_anharmonic_linewidth_percent_of_frequency": 4.2, "cubic_forces_at_classical_thermal_displacements_percent_of_harmonic": 24, "four_phonon_percent_of_heat_carrying_phonons_scattering": 13, "tunnelling_percent_of_conductivity": 26}, "structure": {"cell": {"a": 7.827, "c": 6.965}, "sites": [["Na", "8e", 0.0925, 0.303, 0.4702], ["Sn", "2a", 0, 0, 0], ["S", "8e", 0.0943, 0.7605, 0.8107]], "relaxed_in": "r²SCAN", "starting_structure": "a calculated one from the Materials Project"}, "ground_state": {"method": "r²SCAN", "program": "dft", "energy_above_hull_meV_per_atom": 0, "magnetic_order": "none"}, "notes_on_the_results": {"notes": ["The conductivity would be 11% higher without four-phonon scattering, and unchanged in the relaxation-time approximation.", "Our own correction for the longest sound waves, which phono3py's mesh samples poorly, gives 10% of the conductivity.", "The grains' walls are taken to scatter every phonon. The conductivity in grains includes 0.28 W/(m K) of tunnelling, which was calculated again with the walls' scattering added to the modes' widths. The values by axis within one grain include tunnelling.", "Tunnelling isn't calculated again for the mean values without four-phonon scattering and with one isotope of each element, but is held at 0.28 W/(m K).", "By the fitted force constants, the lowest optical mode at Γ is 58 cm⁻¹, moving the atoms mostly perpendicular to c, with 47% of its kinetic energy on Sn, 39% on S and 15% on Na; and the lowest mode of the waves that double the cell, at Z, is 20 cm⁻¹, moving the atoms mostly perpendicular to c, with 37% of its kinetic energy on Sn, 36% on S and 27% on Na. Under 40 cm⁻¹ the fit can be off by tens of cm⁻¹, and can hide a weak instability. A mode can be low because its atoms are heavy, so these shares needn't show which atom is held most loosely.", "At 300 K its phonons are strongly damped. Heat then also shifts their frequencies, which is left out, and can change the value by a third or more.", "A separate calculation of its harmonic spectrum, by frozen waves, found no imaginary mode at its own wavevectors."]}, "run_times": {"this_property": ["Drawing of randomly displaced supercells: 2 s on 4 vCPUs (Intel Xeon).", "r²SCAN single point, 82 runs: from 8 s (54 atoms, 6 k-points) to 29 s (90 atoms, 9 k-points) on 16 vCPUs (AMD EPYC), summing to 20 min.", "r²SCAN DFPT permittivity and Born charges with their ground state (18 atoms, 36 k-points, further k-points of its own for the field's response): 15 s on 16 vCPUs (AMD EPYC).", "phono3py and FourPhonon, phonon Boltzmann transport with three-phonon scattering and randomly sampled four-phonon processes, after a fit of force constants to given forces (18 atoms, 441 three-phonon q-points): 2.4 min on 16 vCPUs (AMD EPYC).", "Together these used 6.1 vCPU-hours."]}}